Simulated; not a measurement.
{"material": "amorphous Si₆₆Al₃₄ oxynitride with 60% N", "nominal_atomic_percent": {"Al": 14.12, "N": 35.08, "O": 23.39, "Si": 27.41}, "how_its_cells_were_made": "The learned potential PET-MAD-S 1.6 cooled 6 melts of about 100 atoms (starting temperature 3700 to 4200 K) at 82 to 93 K/ps, with its pressure corrected to DFT's, to 45% of their starting temperature, and then to 300 K in a few ps. VASP, in r²SCAN+rVV10 without spin, then relaxed each glass's atoms and volume at 0 K. Springs kept the hot anions from pairing. So fast a quench leaves more disorder than a real glass has, and the composition may really crystallise or unmix.", "cell": "Number 6 of 6. One cell's values scatter about the glass's.", "atoms_in_the_cell": {"Al": 14, "N": 36, "O": 23, "Si": 28}, "structure": {"method": "A learned potential's quench, last relaxed in r²SCAN+rVV10 by our DFT code.", "cubic_cell_side_angstrom": 10.417, "positions_angstrom": {"Al": [[3.38, 3.55, 0.58], [1.83, 0.0, 7.22], [5.05, 8.29, 3.02], [6.07, 9.37, 0.86], [1.52, 4.54, 7.95], [6.53, 4.12, 9.81], [9.89, 7.91, 3.32], [5.09, 1.55, 0.12], [10.24, 4.83, 3.05], [3.17, 0.58, 2.54], [9.1, 4.22, 7.55], [9.75, 9.94, 5.41], [7.62, 1.89, 1.17], [7.35, 9.65, 4.11]], "N": [[1.89, 7.06, 5.86], [3.97, 4.12, 2.28], [9.64, 7.4, 5.13], [6.16, 3.93, 4.25], [2.88, 6.99, 0.86], [8.15, 9.63, 6.49], [3.26, 1.56, 0.85], [4.0, 0.9, 8.77], [3.65, 7.24, 3.61], [8.12, 6.64, 0.23], [6.79, 8.0, 4.83], [7.77, 2.76, 9.98], [4.71, 9.03, 9.92], [10.32, 3.48, 8.76], [1.59, 5.42, 3.16], [2.03, 9.55, 0.14], [4.85, 3.19, 9.67], [2.94, 9.06, 7.75], [0.28, 9.65, 6.91], [6.73, 0.48, 0.06], [6.05, 2.3, 2.02], [3.58, 4.79, 5.0], [6.68, 4.91, 1.41], [10.3, 1.16, 4.64], [6.13, 9.99, 2.8], [9.18, 0.66, 8.84], [5.71, 5.87, 9.48], [9.68, 4.53, 1.32], [1.83, 4.47, 0.05], [9.09, 9.55, 3.64], [1.04, 8.07, 2.45], [8.74, 6.38, 3.03], [2.35, 6.23, 8.45], [5.93, 7.69, 1.54], [0.09, 5.09, 6.77], [5.07, 2.64, 6.56]], "O": [[4.19, 7.14, 6.43], [9.09, 8.28, 8.69], [7.85, 5.47, 5.52], [7.88, 3.0, 6.17], [0.28, 2.2, 0.38], [5.57, 9.44, 7.18], [2.18, 1.33, 6.17], [2.82, 3.4, 7.84], [6.81, 1.26, 7.78], [4.26, 1.41, 3.66], [0.46, 0.3, 1.95], [9.7, 8.86, 0.67], [7.61, 4.8, 8.26], [8.65, 1.54, 2.44], [1.91, 2.86, 3.87], [2.14, 0.17, 3.83], [3.82, 9.35, 1.98], [6.99, 7.28, 7.46], [1.42, 1.06, 8.83], [0.34, 6.68, 10.11], [9.14, 3.83, 3.98], [5.56, 5.13, 6.77], [6.66, 1.04, 4.85]], "Si": [[6.35, 6.5, 0.47], [3.38, 6.54, 5.12], [2.3, 6.92, 2.55], [9.4, 7.59, 10.1], [9.78, 0.65, 3.11], [8.08, 6.81, 4.64], [4.42, 9.63, 8.33], [5.66, 3.92, 2.53], [1.92, 6.18, 10.09], [7.81, 4.0, 4.81], [6.8, 8.58, 6.54], [5.77, 1.16, 3.31], [2.79, 7.43, 7.32], [6.38, 5.89, 7.94], [2.61, 0.65, 9.95], [0.75, 9.28, 1.28], [8.35, 5.56, 1.52], [6.59, 1.89, 6.33], [9.3, 9.64, 7.81], [4.17, 2.59, 8.11], [2.79, 4.21, 3.56], [5.01, 4.13, 5.64], [0.23, 3.84, 0.13], [1.57, 1.42, 4.69], [0.34, 6.5, 5.95], [7.61, 1.27, 9.2], [10.38, 1.79, 9.23], [3.43, 8.58, 0.52]]}}, "density": {"method": "The volume that VASP's r²SCAN+rVV10 gave after the learned potential's quench.", "known_error": "It was 4% from the measured density (root mean square) in 45 oxide glasses and dense films.", "g_per_cm3": 2.99}, "thermal_conductivity": {"method": "Calculated by the harmonic theory of Allen and Feldman, in r²SCAN+rVV10 without spin, by our plane-wave PAW DFT code. That relaxed the cell's atoms again at its volume, to 0.003 eV/Å, and found its force constants by perturbation theory, at 500 eV and Γ. They were interpolated to 4×4×4 wavevectors, with the long-ranged forces of the Born charges. A mode's diffusivity sums its couplings to the others by the heat flux, and we gave that sum's delta function a Gaussian's standard deviation of 1.6 meV, which is four spacings of the lower half of the modes. The modes have Bose–Einstein statistics, and the structure is frozen at every temperature. Anharmonicity, the long free paths of sound waves, any electrons' heat and a film's interfaces are left out.", "known_error": "It usually reads low, and it failed its check on films. For about 55 bulk oxide glasses at room temperature, it gave a median 0.8 of the measured value, and 0.65 to 1.1 for eight in ten. About a quarter of those were measured as diffusivities, which we multiplied by our own heat capacities. For 19 oxide and nitride films the median was 0.8 too, but that range was 0.5 to 1.6, and it predicted the changes between one laboratory's films no better than assuming none. In–Zn and In–Ga–Zn oxides read 0.45 to 0.75, and no oxide of Hf or Zr could be checked. Other temperatures are nearly unchecked, and the cold values can be much lower still, as Si₃N₄'s was at 100 K.", "at_300_k_w_per_m_k": 1.28, "along_x_y_and_z_at_300_k_w_per_m_k": [1.23, 1.29, 1.33], "by_temperature_w_per_m_k": {"100 K": 0.478, "150 K": 0.767, "200 K": 0.989, "250 K": 1.16, "300 K": 1.28, "400 K": 1.45, "500 K": 1.55, "600 K": 1.61}}, "dielectric_response": {"method": "Perturbation theory in r²SCAN+rVV10 by our DFT code, on a shifted 2×2×2 mesh, with the ions' part from the harmonic modes at Γ. One soft mode can dominate that part in a cell.", "known_error": "These weren't themselves checked against measurements. In 356 oxide cells both constants were a median 2% above those of a method in VASP, whose static constant erred by about 25% against measured oxides. That one was 1.6 to 1.8 times too high for five of nine films with much La or Zr, and only 0.4 to 0.6 of the four highest measured constants, those of Nb₂O₅, SrTa₂O₆, LaLuO₃ and a bismuth borate.", "electronic_dielectric_constant": 3.56, "static_dielectric_constant": 8.82, "mean_born_charges_e": {"Al": 2.74, "N": -2.33, "O": -1.96, "Si": 3.24}}, "run_times": ["r²SCAN+rVV10 relaxation, perturbation theory with a field and Allen–Feldman sums in our DFT code (101 atoms): 359 s on 16 vCPUs (AMD EPYC)."]}